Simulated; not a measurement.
{"series": "the dangling bond left at site 115 in a stack of SiO₂ on Si(001) (model 3), and in stacks of the same bonding, by the channel's share of Ge", "what_changes": "the channel's share of Ge", "about": "These values are gathered from the members' own records, and the series may have further members that aren't given here. A pair of members is compared in the methods that have both. The methods disagree on it if two put it in opposite orders, each by more than any stated margin, and it's otherwise too close to tell if one is within that margin. Signs are counted likewise. A percentage is null where the mean size is within the margin. Agreement between methods doesn't show that they're right.", "quantities": [{"quantity": "the level 0/−1, in eV over the valence edge that each member names", "methods_and_checks": [{"for": ["0%: a dangling bond on O, backed by one Si, 5.4 Å into the amorphous SiO₂ from interface 1, Si(001) under SiO₂ (at H115), from the valence edge of Si"], "about": "Plane-wave PAW DFT, with waves that fade out about a cutoff of 510 eV and end at 561, the one k-point (¼, ¼, ¼) and 0.01 eV of Gaussian smearing. The meta-GGA r²SCAN and the screened hybrid HSE06 each relaxed all the atoms, at a fixed lattice. Each cell is a periodic stack of 200 to 350 atoms or so, and a charge's images are corrected for in a model of layered dielectrics. Each charge has the lowest form that a search found near that site with the charge kept at the defect. Where a level lies outside the stack's gap, one of its charges is only metastable, and may lie several eV over a form that gives its carrier to the bands. A layer's band edges are calculated apart, in the same functional on a k-mesh, and lined up by the potential at its inner atoms. They are the bulk material's, and lack a thin layer's confinement, though a monolayer's are those of the lone sheet. A crystal's have r²SCAN's shift from spin–orbit coupling, which nothing else has, and a glass's lie in the tails of its bands. Against 10 measured levels of dangling bonds at Si and SiC under SiO₂, HSE06 was 0.58 eV off on average (28% of the gap). That failed our check, as it did no better between like cases than predicting no change. On Si its +1/0 levels were on average 0.31 eV too low (28%), and its 0/−1 levels 0.13 eV too high (12%). On SiC those of a C adatom over a second-layer C, which may not be the measured centre, were 2.01 eV too high (62%). Against 46 measured levels of main-group defects in bulk crystals, placed in the middle of such stacks' channels, HSE06 gave a value for 43, and was 0.13 eV off on average (7% of the gap). That missed our marks, but beat predicting no change between like cases. Against 24 measured levels of transition metals placed likewise, HSE06 was 0.18 eV off on average (13% of the gap). That passed our check. Against 9 measured levels in insulators, which are less surely assigned, HSE06 gave a value for 7, and was 0.54 eV off on average (8% of the insulator's calculated gap), mostly too low. That missed our marks, but beat predicting no change between like cases. Against 36 measured valence offsets at insulators, HSE06 was 0.73 eV off on average (36% of their size), mostly too low. That missed our marks, but beat predicting no change between like cases. HSE06's isotropic hyperfine couplings were a median of 22% from 9 measured ones. That missed our marks, but beat predicting no change between like cases. On SiO₂ on Si(001) (model 3): The disorder of so small a cell leaves a built-in field of about 0.5 V/nm in the film, in HSE06, which shifts its levels with depth."}, {"for": ["25%: a dangling bond on O, backed by one Si, 5.4 Å into the amorphous SiO₂ from interface 1, strained Si₀.₇₅Ge₀.₂₅(001) under SiO₂ (at H115), from the valence edge of Si₀.₇₅Ge₀.₂₅"], "about": "Plane-wave PAW DFT, with waves that fade out about a cutoff of 510 eV and end at 561, the one k-point (¼, ¼, ¼) and 0.01 eV of Gaussian smearing. The meta-GGA r²SCAN and the screened hybrid HSE06 each relaxed all the atoms, at a fixed lattice. Each cell is a periodic stack of 200 to 350 atoms or so, and a charge's images are corrected for in a model of layered dielectrics. Each charge has the lowest form that a search found near that site with the charge kept at the defect. Where a level lies outside the stack's gap, one of its charges is only metastable, and may lie several eV over a form that gives its carrier to the bands. A layer's band edges are calculated apart, in the same functional on a k-mesh, and lined up by the potential at its inner atoms. They are the bulk material's, and lack a thin layer's confinement, though a monolayer's are those of the lone sheet. A crystal's have r²SCAN's shift from spin–orbit coupling, which nothing else has, and a glass's lie in the tails of its bands. Against 10 measured levels of dangling bonds at Si and SiC under SiO₂, HSE06 was 0.58 eV off on average (28% of the gap). That failed our check, as it did no better between like cases than predicting no change. On Si its +1/0 levels were on average 0.31 eV too low (28%), and its 0/−1 levels 0.13 eV too high (12%). On SiC those of a C adatom over a second-layer C, which may not be the measured centre, were 2.01 eV too high (62%). Against 46 measured levels of main-group defects in bulk crystals, placed in the middle of such stacks' channels, HSE06 gave a value for 43, and was 0.13 eV off on average (7% of the gap). That missed our marks, but beat predicting no change between like cases. Against 24 measured levels of transition metals placed likewise, HSE06 was 0.18 eV off on average (13% of the gap). That passed our check. Against 9 measured levels in insulators, which are less surely assigned, HSE06 gave a value for 7, and was 0.54 eV off on average (8% of the insulator's calculated gap), mostly too low. That missed our marks, but beat predicting no change between like cases. Against 36 measured valence offsets at insulators, HSE06 was 0.73 eV off on average (36% of their size), mostly too low. That missed our marks, but beat predicting no change between like cases. HSE06's isotropic hyperfine couplings were a median of 22% from 9 measured ones. That missed our marks, but beat predicting no change between like cases. On SiO₂ on strained Si₀.₇₅Ge₀.₂₅(001): The disorder of so small a cell leaves a built-in field of about 0.5 V/nm in the film, in HSE06, which shifts its levels with depth. The alloy's order has two planes of pure Si and two of half Ge in turn, which a trend with depth will follow. The three planes beside interface 2 have no Ge."}], "members": [{"member": "0%: a dangling bond on O, backed by one Si, 5.4 Å into the amorphous SiO₂ from interface 1, Si(001) under SiO₂ (at H115), from the valence edge of Si", "HSE06": -0.1, "HISS": 0.18, "TASK": -0.59}, {"member": "25%: a dangling bond on O, backed by one Si, 5.4 Å into the amorphous SiO₂ from interface 1, strained Si₀.₇₅Ge₀.₂₅(001) under SiO₂ (at H115), from the valence edge of Si₀.₇₅Ge₀.₂₅", "note": "In a cell of twice the area, charge 0 didn't stay at the defect or gave no result, so it may be bound only by the small cell. In HSE06 charge 0 has a partly filled orbital.", "HSE06": -0.41}], "agreement": {"margin": 0.05}}, {"quantity": "the formation energy of charge 0, in eV, from the site with its H, with atoms exchanged with their elements", "methods_and_checks": [{"for": ["0%: a dangling bond on O, backed by one Si, 5.4 Å into the amorphous SiO₂ from interface 1, Si(001) under SiO₂ (at H115), from the valence edge of Si"], "about": "Plane-wave PAW DFT, with waves that fade out about a cutoff of 510 eV and end at 561, the one k-point (¼, ¼, ¼) and 0.01 eV of Gaussian smearing. The meta-GGA r²SCAN and the screened hybrid HSE06 each relaxed all the atoms, at a fixed lattice. Each cell is a periodic stack of 200 to 350 atoms or so, and a charge's images are corrected for in a model of layered dielectrics. Each charge has the lowest form that a search found near that site with the charge kept at the defect. Where a level lies outside the stack's gap, one of its charges is only metastable, and may lie several eV over a form that gives its carrier to the bands. A layer's band edges are calculated apart, in the same functional on a k-mesh, and lined up by the potential at its inner atoms. They are the bulk material's, and lack a thin layer's confinement, though a monolayer's are those of the lone sheet. A crystal's have r²SCAN's shift from spin–orbit coupling, which nothing else has, and a glass's lie in the tails of its bands. Against 10 measured levels of dangling bonds at Si and SiC under SiO₂, HSE06 was 0.58 eV off on average (28% of the gap). That failed our check, as it did no better between like cases than predicting no change. On Si its +1/0 levels were on average 0.31 eV too low (28%), and its 0/−1 levels 0.13 eV too high (12%). On SiC those of a C adatom over a second-layer C, which may not be the measured centre, were 2.01 eV too high (62%). Against 46 measured levels of main-group defects in bulk crystals, placed in the middle of such stacks' channels, HSE06 gave a value for 43, and was 0.13 eV off on average (7% of the gap). That missed our marks, but beat predicting no change between like cases. Against 24 measured levels of transition metals placed likewise, HSE06 was 0.18 eV off on average (13% of the gap). That passed our check. Against 9 measured levels in insulators, which are less surely assigned, HSE06 gave a value for 7, and was 0.54 eV off on average (8% of the insulator's calculated gap), mostly too low. That missed our marks, but beat predicting no change between like cases. Against 36 measured valence offsets at insulators, HSE06 was 0.73 eV off on average (36% of their size), mostly too low. That missed our marks, but beat predicting no change between like cases. HSE06's isotropic hyperfine couplings were a median of 22% from 9 measured ones. That missed our marks, but beat predicting no change between like cases. On SiO₂ on Si(001) (model 3): The disorder of so small a cell leaves a built-in field of about 0.5 V/nm in the film, in HSE06, which shifts its levels with depth."}, {"for": ["25%: a dangling bond on O, backed by one Si, 5.4 Å into the amorphous SiO₂ from interface 1, strained Si₀.₇₅Ge₀.₂₅(001) under SiO₂ (at H115), from the valence edge of Si₀.₇₅Ge₀.₂₅"], "about": "Plane-wave PAW DFT, with waves that fade out about a cutoff of 510 eV and end at 561, the one k-point (¼, ¼, ¼) and 0.01 eV of Gaussian smearing. The meta-GGA r²SCAN and the screened hybrid HSE06 each relaxed all the atoms, at a fixed lattice. Each cell is a periodic stack of 200 to 350 atoms or so, and a charge's images are corrected for in a model of layered dielectrics. Each charge has the lowest form that a search found near that site with the charge kept at the defect. Where a level lies outside the stack's gap, one of its charges is only metastable, and may lie several eV over a form that gives its carrier to the bands. A layer's band edges are calculated apart, in the same functional on a k-mesh, and lined up by the potential at its inner atoms. They are the bulk material's, and lack a thin layer's confinement, though a monolayer's are those of the lone sheet. A crystal's have r²SCAN's shift from spin–orbit coupling, which nothing else has, and a glass's lie in the tails of its bands. Against 10 measured levels of dangling bonds at Si and SiC under SiO₂, HSE06 was 0.58 eV off on average (28% of the gap). That failed our check, as it did no better between like cases than predicting no change. On Si its +1/0 levels were on average 0.31 eV too low (28%), and its 0/−1 levels 0.13 eV too high (12%). On SiC those of a C adatom over a second-layer C, which may not be the measured centre, were 2.01 eV too high (62%). Against 46 measured levels of main-group defects in bulk crystals, placed in the middle of such stacks' channels, HSE06 gave a value for 43, and was 0.13 eV off on average (7% of the gap). That missed our marks, but beat predicting no change between like cases. Against 24 measured levels of transition metals placed likewise, HSE06 was 0.18 eV off on average (13% of the gap). That passed our check. Against 9 measured levels in insulators, which are less surely assigned, HSE06 gave a value for 7, and was 0.54 eV off on average (8% of the insulator's calculated gap), mostly too low. That missed our marks, but beat predicting no change between like cases. Against 36 measured valence offsets at insulators, HSE06 was 0.73 eV off on average (36% of their size), mostly too low. That missed our marks, but beat predicting no change between like cases. HSE06's isotropic hyperfine couplings were a median of 22% from 9 measured ones. That missed our marks, but beat predicting no change between like cases. On SiO₂ on strained Si₀.₇₅Ge₀.₂₅(001): The disorder of so small a cell leaves a built-in field of about 0.5 V/nm in the film, in HSE06, which shifts its levels with depth. The alloy's order has two planes of pure Si and two of half Ge in turn, which a trend with depth will follow. The three planes beside interface 2 have no Ge."}], "members": [{"member": "0%: a dangling bond on O, backed by one Si, 5.4 Å into the amorphous SiO₂ from interface 1, Si(001) under SiO₂ (at H115), from the valence edge of Si", "HSE06": 3.16, "HISS": 3.19}, {"member": "25%: a dangling bond on O, backed by one Si, 5.4 Å into the amorphous SiO₂ from interface 1, strained Si₀.₇₅Ge₀.₂₅(001) under SiO₂ (at H115), from the valence edge of Si₀.₇₅Ge₀.₂₅", "note": "In a cell of twice the area, charge 0 didn't stay at the defect or gave no result, so it may be bound only by the small cell. In HSE06 charge 0 has a partly filled orbital.", "HSE06": 3.17}]}, {"quantity": "the formation energy of charge −1, in eV, from the site with its H, with atoms exchanged with their elements and the Fermi level at the valence edge that each member names", "methods_and_checks": [{"for": ["0%: a dangling bond on O, backed by one Si, 5.4 Å into the amorphous SiO₂ from interface 1, Si(001) under SiO₂ (at H115), from the valence edge of Si"], "about": "Plane-wave PAW DFT, with waves that fade out about a cutoff of 510 eV and end at 561, the one k-point (¼, ¼, ¼) and 0.01 eV of Gaussian smearing. The meta-GGA r²SCAN and the screened hybrid HSE06 each relaxed all the atoms, at a fixed lattice. Each cell is a periodic stack of 200 to 350 atoms or so, and a charge's images are corrected for in a model of layered dielectrics. Each charge has the lowest form that a search found near that site with the charge kept at the defect. Where a level lies outside the stack's gap, one of its charges is only metastable, and may lie several eV over a form that gives its carrier to the bands. A layer's band edges are calculated apart, in the same functional on a k-mesh, and lined up by the potential at its inner atoms. They are the bulk material's, and lack a thin layer's confinement, though a monolayer's are those of the lone sheet. A crystal's have r²SCAN's shift from spin–orbit coupling, which nothing else has, and a glass's lie in the tails of its bands. Against 10 measured levels of dangling bonds at Si and SiC under SiO₂, HSE06 was 0.58 eV off on average (28% of the gap). That failed our check, as it did no better between like cases than predicting no change. On Si its +1/0 levels were on average 0.31 eV too low (28%), and its 0/−1 levels 0.13 eV too high (12%). On SiC those of a C adatom over a second-layer C, which may not be the measured centre, were 2.01 eV too high (62%). Against 46 measured levels of main-group defects in bulk crystals, placed in the middle of such stacks' channels, HSE06 gave a value for 43, and was 0.13 eV off on average (7% of the gap). That missed our marks, but beat predicting no change between like cases. Against 24 measured levels of transition metals placed likewise, HSE06 was 0.18 eV off on average (13% of the gap). That passed our check. Against 9 measured levels in insulators, which are less surely assigned, HSE06 gave a value for 7, and was 0.54 eV off on average (8% of the insulator's calculated gap), mostly too low. That missed our marks, but beat predicting no change between like cases. Against 36 measured valence offsets at insulators, HSE06 was 0.73 eV off on average (36% of their size), mostly too low. That missed our marks, but beat predicting no change between like cases. HSE06's isotropic hyperfine couplings were a median of 22% from 9 measured ones. That missed our marks, but beat predicting no change between like cases. On SiO₂ on Si(001) (model 3): The disorder of so small a cell leaves a built-in field of about 0.5 V/nm in the film, in HSE06, which shifts its levels with depth."}, {"for": ["25%: a dangling bond on O, backed by one Si, 5.4 Å into the amorphous SiO₂ from interface 1, strained Si₀.₇₅Ge₀.₂₅(001) under SiO₂ (at H115), from the valence edge of Si₀.₇₅Ge₀.₂₅"], "about": "Plane-wave PAW DFT, with waves that fade out about a cutoff of 510 eV and end at 561, the one k-point (¼, ¼, ¼) and 0.01 eV of Gaussian smearing. The meta-GGA r²SCAN and the screened hybrid HSE06 each relaxed all the atoms, at a fixed lattice. Each cell is a periodic stack of 200 to 350 atoms or so, and a charge's images are corrected for in a model of layered dielectrics. Each charge has the lowest form that a search found near that site with the charge kept at the defect. Where a level lies outside the stack's gap, one of its charges is only metastable, and may lie several eV over a form that gives its carrier to the bands. A layer's band edges are calculated apart, in the same functional on a k-mesh, and lined up by the potential at its inner atoms. They are the bulk material's, and lack a thin layer's confinement, though a monolayer's are those of the lone sheet. A crystal's have r²SCAN's shift from spin–orbit coupling, which nothing else has, and a glass's lie in the tails of its bands. Against 10 measured levels of dangling bonds at Si and SiC under SiO₂, HSE06 was 0.58 eV off on average (28% of the gap). That failed our check, as it did no better between like cases than predicting no change. On Si its +1/0 levels were on average 0.31 eV too low (28%), and its 0/−1 levels 0.13 eV too high (12%). On SiC those of a C adatom over a second-layer C, which may not be the measured centre, were 2.01 eV too high (62%). Against 46 measured levels of main-group defects in bulk crystals, placed in the middle of such stacks' channels, HSE06 gave a value for 43, and was 0.13 eV off on average (7% of the gap). That missed our marks, but beat predicting no change between like cases. Against 24 measured levels of transition metals placed likewise, HSE06 was 0.18 eV off on average (13% of the gap). That passed our check. Against 9 measured levels in insulators, which are less surely assigned, HSE06 gave a value for 7, and was 0.54 eV off on average (8% of the insulator's calculated gap), mostly too low. That missed our marks, but beat predicting no change between like cases. Against 36 measured valence offsets at insulators, HSE06 was 0.73 eV off on average (36% of their size), mostly too low. That missed our marks, but beat predicting no change between like cases. HSE06's isotropic hyperfine couplings were a median of 22% from 9 measured ones. That missed our marks, but beat predicting no change between like cases. On SiO₂ on strained Si₀.₇₅Ge₀.₂₅(001): The disorder of so small a cell leaves a built-in field of about 0.5 V/nm in the film, in HSE06, which shifts its levels with depth. The alloy's order has two planes of pure Si and two of half Ge in turn, which a trend with depth will follow. The three planes beside interface 2 have no Ge."}, {"for": ["50%: a dangling bond on O, backed by one Si, 5.5 Å into the amorphous SiO₂ from interface 1, strained Si₀.₅Ge₀.₅(001) under SiO₂ (at H115), from the valence edge of Si₀.₅Ge₀.₅"], "about": "Plane-wave PAW DFT, with waves that fade out about a cutoff of 510 eV and end at 561, the one k-point (¼, ¼, ¼) and 0.01 eV of Gaussian smearing. The meta-GGA r²SCAN and the screened hybrid HSE06 each relaxed all the atoms, at a fixed lattice. Each cell is a periodic stack of 200 to 350 atoms or so, and a charge's images are corrected for in a model of layered dielectrics. Each charge has the lowest form that a search found near that site with the charge kept at the defect. Where a level lies outside the stack's gap, one of its charges is only metastable, and may lie several eV over a form that gives its carrier to the bands. A layer's band edges are calculated apart, in the same functional on a k-mesh, and lined up by the potential at its inner atoms. They are the bulk material's, and lack a thin layer's confinement, though a monolayer's are those of the lone sheet. A crystal's have r²SCAN's shift from spin–orbit coupling, which nothing else has, and a glass's lie in the tails of its bands. Against 10 measured levels of dangling bonds at Si and SiC under SiO₂, HSE06 was 0.58 eV off on average (28% of the gap). That failed our check, as it did no better between like cases than predicting no change. On Si its +1/0 levels were on average 0.31 eV too low (28%), and its 0/−1 levels 0.13 eV too high (12%). On SiC those of a C adatom over a second-layer C, which may not be the measured centre, were 2.01 eV too high (62%). Against 46 measured levels of main-group defects in bulk crystals, placed in the middle of such stacks' channels, HSE06 gave a value for 43, and was 0.13 eV off on average (7% of the gap). That missed our marks, but beat predicting no change between like cases. Against 24 measured levels of transition metals placed likewise, HSE06 was 0.18 eV off on average (13% of the gap). That passed our check. Against 9 measured levels in insulators, which are less surely assigned, HSE06 gave a value for 7, and was 0.54 eV off on average (8% of the insulator's calculated gap), mostly too low. That missed our marks, but beat predicting no change between like cases. Against 36 measured valence offsets at insulators, HSE06 was 0.73 eV off on average (36% of their size), mostly too low. That missed our marks, but beat predicting no change between like cases. HSE06's isotropic hyperfine couplings were a median of 22% from 9 measured ones. That missed our marks, but beat predicting no change between like cases. On SiO₂ on strained Si₀.₅Ge₀.₅(001): The disorder of so small a cell leaves a built-in field of about 0.5 V/nm in the film, in HSE06, which shifts its levels with depth."}], "members": [{"member": "0%: a dangling bond on O, backed by one Si, 5.4 Å into the amorphous SiO₂ from interface 1, Si(001) under SiO₂ (at H115), from the valence edge of Si", "HSE06": 3.05, "HISS": 3.37, "r²SCAN": 2.66}, {"member": "25%: a dangling bond on O, backed by one Si, 5.4 Å into the amorphous SiO₂ from interface 1, strained Si₀.₇₅Ge₀.₂₅(001) under SiO₂ (at H115), from the valence edge of Si₀.₇₅Ge₀.₂₅", "note": "In a cell of twice the area, charge 0 didn't stay at the defect or gave no result, so it may be bound only by the small cell. In HSE06 charge 0 has a partly filled orbital.", "HSE06": 2.76, "HISS": 3.05, "r²SCAN": 2.38}, {"member": "50%: a dangling bond on O, backed by one Si, 5.5 Å into the amorphous SiO₂ from interface 1, strained Si₀.₅Ge₀.₅(001) under SiO₂ (at H115), from the valence edge of Si₀.₅Ge₀.₅", "HSE06": 2.5, "HISS": 2.78, "r²SCAN": 2.14}], "agreement": {"margin": 0.05, "all methods": {"on_each_member's_sign": {"agree": 3, "disagree": 0}, "on_each_pair's_order": {"agree": 3, "disagree": 0}}, "HISS against HSE06": {"on_each_member's_sign": {"agree": 3, "disagree": 0}, "on_each_pair's_order": {"agree": 3, "disagree": 0}, "mean_difference": 0.297, "mean_absolute_difference_as_percent_of_the_mean_size": 10.7, "mean_absolute_difference_in_changes_between_members_as_percent_of_their_mean_size": 7.3}, "r²SCAN against HSE06": {"on_each_member's_sign": {"agree": 3, "disagree": 0}, "on_each_pair's_order": {"agree": 3, "disagree": 0}, "mean_difference": -0.377, "mean_absolute_difference_as_percent_of_the_mean_size": 13.6, "mean_absolute_difference_in_changes_between_members_as_percent_of_their_mean_size": 5.5}}}]}